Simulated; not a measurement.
{"formula": "CsHSO4", "space_group": "P2_1/c", "property": "band gap under pressure", "method": {"name": "r²SCAN, from cells of slightly less and more volume with the shape and atoms relaxed, at 0 K", "program": "dft", "known_error": "In our tests of r²SCAN on nine mostly stiff crystals without moments, the gap's dE/d ln V was on average 1.0 eV from the measured one and its dE/dP 7 meV per GPa, though a soft crystal's error per GPa can be many times that."}, "notes": ["The remaining notes are on the crystal's structure and ground state.", "The gap in r²SCAN is typically 20 to 30% too narrow, by our tests."], "values": {"gap_slope_with_pressure_meV_per_GPa": 239, "gap_slope_with_log_volume_eV": -4.24, "least_direct_gap_slope_with_log_volume_eV": -4.19, "hydrostatic_bulk_modulus_GPa": 17.7}, "structure": {"cell": {"a": 8.195, "b": 5.792, "c": 11.084, "beta": 119.07}, "sites": [["Cs", "4e", 0.2143, 0.2417, 0.3464], ["H", "4e", 0.5335, 0.0096, 0.7832], ["S", "4e", 0.2555, 0.7336, 0.1019], ["O", "4e", 0.1083, 0.7376, 0.96], ["O", "4e", 0.1965, 0.7463, 0.206], ["O", "4e", 0.3717, 0.5388, 0.6167], ["O", "4e", 0.3869, 0.5397, 0.1292]], "relaxed_in": "r²SCAN", "starting_structure": "a measured one from the Crystallography Open Database"}, "ground_state": {"method": "r²SCAN", "program": "dft", "energy_above_hull_meV_per_atom": 0, "band_gap_eV": 6.35, "magnetic_order": "none"}, "notes_on_the_results": {"notes": ["With 2% less and more volume (steps of 0.02 in ln V), and the shape and atoms relaxed, the pressure changes by +0.38 and −0.33 GPa, which is a bulk modulus of 17.7 GPa. Each 1% of volume changes a by 0.44%, b by 0.29% and c by 0.34%, and the angles too.", "The r²SCAN gap changes by +86 meV when squeezed and by −83 meV when stretched, so dE/d ln V is −4.24 eV and dE/dP is 239.1 meV per GPa.", "The least direct gap changes by +86 meV when squeezed and by −82 meV when stretched, so its dE/d ln V is −4.19 eV and its dE/dP is 236.7 meV per GPa."]}, "run_times": {"this_property": ["r²SCAN relaxation in a fixed cell, 9 runs (28 atoms, 96 k-points): from 11 s (2 steps) to 67 s (5 steps) on 16 vCPUs, summing to 5.2 min.", "r²SCAN single point with band energies, 3 runs (28 atoms, 24 k-points): from 8 s (bands at 55 k-points) to 13 s (bands at 56 k-points) on 16 vCPUs, summing to 31 s.", "Together these used 91 vCPU-minutes."]}}